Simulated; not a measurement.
{"formula": "ZrF4", "space_group": "P2_1/c", "property": "point defect", "of": {"defect": "Sc on Zr's site"}, "method": {"name": "r²SCAN supercell at one k-point, searched from several starting structures in PBEsol, corrected for its size, and set against HSE06's band edges", "program": "VASP 6.6.1, with our DFT code for the band edges and the permittivity, and pydefect 0.10.1 for the correction", "known_error": "Twenty-four acceptors' levels were 0.26 eV from measured ones on average, and mostly too deep; formation energies were 0.5 eV off for Schottky and Frenkel pairs, nearly all in halides, and a like calculation of neutral oxygen vacancies was 0.8 eV off."}, "notes": ["Charges from +3 to −1 were calculated, in a supercell of 80 atoms whose images lie 10.1 Å apart. There, at one mean-value k-point, away from Γ, VASP relaxed 17 defect structures with PBEsol, and then, with r²SCAN, the best at each charge that the defect held. A relaxation stops, often at its first step in the second functional, once it is predicted to gain under 4 meV more in the first or 8 meV in the second, and that gain is counted. One that runs out of steps may have up to 50 meV left. The size correction (after Kumagai and Oba) uses a static permittivity of 8.7 to 12.4 by axis.", "This Sc has no valence electron left to give once the defect's charge is −1, so at +1 the further holes are on the host's atoms. Only the nearest neighbours are listed, so longer bonds may be left out.", "The remaining notes are on the crystal's structure and ground state.", "The measured crystal that matches it was made under high pressure, and may be only metastable at normal pressure.", "The gap of a halide in r²SCAN is typically 25 to 35% too narrow, by our tests."], "caution": "Some of these results are doubtful; see the notes after them.", "values": {"stable_charges": null, "transition_levels": null, "formation_energy_with_fermi_level_at_valence_band_top_eV": null, "formation_energy_with_fermi_level_in_mid_gap_eV": null}, "structure": {"cell": {"a": 5.589, "b": 5.602, "c": 7.98, "beta": 105.91}, "sites": [["Zr", "4e", 0.2117, 0.1666, 0.1698], ["F", "4e", 0.0053, 0.0399, 0.7086], ["F", "4e", 0.1414, 0.6578, 0.5213], ["F", "4e", 0.3131, 0.2405, 0.4522], ["F", "4e", 0.4827, 0.0423, 0.7348]], "relaxed_in": "r²SCAN", "starting_structure": "a measured one from the Crystallography Open Database"}, "ground_state": {"method": "r²SCAN", "program": "our DFT code", "energy_above_hull_meV_per_atom": 0, "magnetic_order": "none"}, "notes_on_the_results": {"notes": ["The band edges are HSE06's, by our DFT code, 7.8 eV apart. Aligned by the mean electrostatic potential, HSE06's valence-band top lies 1.06 eV below r²SCAN's, and its conduction-band bottom 0.49 eV above r²SCAN's, whose gap is 6.29 eV with the supercell's settings. Unless it is said below, a deep level stays put while those edges move, so its depth changes by that edge's shift.", "The defect's levels aren't settled, since at a charge of +2 a run didn't finish or didn't settle.", "The study goes on without counting those runs of the defect, so none of the numbers below is settled. That leaves no calculated state at a charge of +2, though one there may be stable. It may lie far lower, so any formation energy below may be far too high, and any charge beyond those that were calculated is a guess. As the Fermi level rises through the gap, the defect's charge goes from +1 to 0, then −1. (+1/0) lies 0.66 eV above the valence-band top and 7.18 eV below the conduction-band bottom. (0/−1) lies 1.72 eV above the valence-band top and 6.12 eV below the conduction-band bottom. A missing state could only deepen the acceptor level.", "At a charge of −1, it has 8 F at 2.05 to 2.27 Å, where Zr had 8 F at 2.04 to 2.21 Å. At a charge of 0, with one unpaired electron and 96% of the atoms' spin on two F, it has 8 F at 2.01 to 2.30 Å, where Zr had 8 F at 2.04 to 2.21 Å, and lies 0.3 Å off the site. At a charge of +1, it has 7 F at 2.00 to 2.26 Å, where Zr had 8 F at 2.04 to 2.21 Å (of which 1 F is now 2.96 Å away), and lies 0.4 Å off the site, and 2 F atoms have moved 1.0 to 1.1 Å off their sites, and two F have formed a bond of 1.46 Å.", "Formation energy, not settled: −0.13 eV with the Fermi level in mid-gap (1.41 eV at the valence-band top and −4.05 eV at the conduction-band bottom), under the conditions of growth that favour the defect most, with chemical potentials, counted from the elements at 0 K, of −13.86 eV for Sc and −15.87 eV for Zr, in equilibrium with F₂ gas at 1000 K and 1 bar and solid ScZr₃F₁₅ (structure by analogy). Where the energy is below zero, the defect would form until it had moved the Fermi level.", "At a charge of 0 the defect can capture an electron from the conduction-band bottom, which frees 6.12 eV. Its luminescence isn't settled, since its levels aren't, so these numbers are only for information. The atoms then move, by 3.9 amu^½ Å in mass-weighted distance, and give 2.71 eV to phonons, so the emission peaks at 3.41 eV. Of that relaxation, 0.53 eV is the correction for the cell's size, mostly for the ions' polarisation beyond it. The motion and its forces are only those within the cell. By the forces that set off that motion, the phonons' mean energy is 58 meV, and so the Huang–Rhys factor is 47. That makes the band 0.94 eV wide at half its height in the cold, and 1.04 eV at 300 K. The two states' parabolas cross 1.1 eV up, which is the classical barrier to capture without light. Any error in HSE06's gap passes into these energies.", "Where Sc has a partly filled d or f shell, its levels are less sure, since r²SCAN misplaces such a shell. (+1/0) lies inside r²SCAN's own valence band, and is in the gap only if it really stays put while that edge moves to HSE06's."]}, "run_times": {"this_property": ["Our DFT code, r²SCAN single point (20 atoms, 40 k-points): 8 s on 4 vCPUs (AMD EPYC).", "Our DFT code, HSE06 single point with band energies (20 atoms, 24 k-points, bands at 4 k-points): 82 s on 16 vCPUs (AMD EPYC).", "Our DFT code, r²SCAN single point with band energies (20 atoms, 90 k-points, bands at 4 k-points): 16 s on 4 vCPUs (AMD EPYC).", "Our DFT code, r²SCAN DFPT Γ-point phonons, permittivity and Born charges with their ground state (20 atoms, 40 k-points, further k-points of its own for the field's response): 41 s on 16 vCPUs (AMD EPYC).", "pydefect, finite-size charge corrections, 18 runs: 2 to 3 s each on 4 vCPUs (AMD EPYC), summing to 43 s.", "Its runs, timed or not, include those on the perfect crystal, and any on an element, but not those behind its hull of competing phases."]}}